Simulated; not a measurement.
{"formula": "Rb4U3Se10", "space_group": "I4/mmm", "property": "orbital make-up of the electronic states", "method": {"name": "r²SCAN+rVV10, with Löwdin's projections of the states", "program": "our DFT code", "known_error": "In our tests on 61 crystals, our DFT code and VASP agreed within 0.05 eV on a centre and 1 point on a share nine times in ten, but another choice of orbitals often changes a share by 10 to 60% of itself, and typically moves a centre by 0.1 eV, or by 0.3 for an early metal's d and 0.7 for a metal's p."}, "notes": ["Our DFT code projects the states on free atoms' orbitals, made orthogonal by Löwdin's method, and our own script averages over energy, so counts and shares are approximate.", "A shell's centre is the mean energy of the middle 80% of its filled states, over all its element's atoms, and its marks are the means around their 10% and 90% points. Its count includes its share of the bonds, so a formally empty shell has one too.", "Energies are from the Fermi level, and states are counted down to −12 eV, or −17 for Rb 4p, U 6d and Se 4p. A shell may have gaps between its marks, so its centre is a mean and needn't be a level. Weight in a distant band can pull a mark far out, and the centre too.", "In reality the 5f states of U are much changed by spin–orbit coupling and by correlation, which are left out, so their figures are only a rough guide.", "Densities of states are of both spins, and are converged to about 5%, except beside narrow peaks and in dips. Those at the Fermi level are averaged over about 0.1 eV, so beside a steep edge they take in its tail.", "The empty d shell of Rb isn't projected on, though those of Ca, Sr and Ba are. So the other atoms' figures take in part of that weight, and can read up to about a fifth higher than they would beside one of those three.", "The rest of the states lies in shells that aren't named, such as most elements' outer s, or in no orbital, as between the atoms. Most metals' empty p shells aren't projected on, so their neighbours' counts and shares take in part of that weight.", "The d shell of U is wide enough to take in part of the neighbours' states, so its weight in the filled states and at the Fermi level can be too high.", "These states are calculated without spin–orbit coupling, which would split Rb 4p and Se 4p.", "The remaining notes are on the crystal's structure and ground state.", "A partly filled 5f shell has several states in r²SCAN, and a calculation can end in one that is up to 0.1 eV per atom above the lowest, with another gap and another ranking of the magnetic orders.", "The ground state's moments on uranium are the spins alone, without the orbital moments that spin–orbit coupling brings. The real moments on uranium, and their order, may be quite different, or they may vanish.", "r²SCAN puts the filled 5f levels of uranium too high and the empty ones too low, which can close a gap.", "r²SCAN+rVV10 can give a metal moments that are too large, or that the real one lacks, and can choose the wrong order."], "caution": "The crystal's structure or ground state is in some doubt; see the notes after the results.", "structure": {"cell": {"a": 5.438, "c": 38.611}, "sites": [["Rb", "4e", 0, 0, 0.2977], ["Rb", "4e", 0, 0, 0.4297], ["U", "2a", 0, 0, 0], ["U", "4e", 0, 0, 0.1415], ["Se", "4c", 0, 0.5, 0], ["Se", "4e", 0, 0, 0.0695], ["Se", "4e", 0, 0, 0.2089], ["Se", "8g", 0, 0.5, 0.1377]], "relaxed_in": "r²SCAN+rVV10", "starting_structure": "a calculated one from the Alexandria database"}, "values": {"filled_shells": {"Rb 4p": {"electrons_per_atom": 6.0, "centre_eV": -10.39, "lower_mark_eV": -10.6, "upper_mark_eV": -10.2}, "U 6d": {"electrons_per_atom": 2.8, "centre_eV": null, "lower_mark_eV": null, "upper_mark_eV": -1.5}, "U 5f": {"electrons_per_atom": 2.9, "centre_eV": -0.88, "lower_mark_eV": -2.1, "upper_mark_eV": -0.1}, "Se 4p": {"electrons_per_atom": 4.4, "centre_eV": -1.75, "lower_mark_eV": -3.2, "upper_mark_eV": -0.6}}, "states_at_the_fermi_level_per_eV_per_atom": 0.36, "mean_states_per_eV_per_atom_in_ranges_from_the_fermi_level": {"−1.5 to 0 eV": 1.11, "−0.3 to 0 eV": 0.83, "0 to 0.3 eV": 0.2, "0 to 1.5 eV": 0.52}, "shares_at_the_fermi_level_percent": {"Se 4p": 68, "U 5f": 31, "the rest": 1}, "states_at_the_fermi_level_per_eV_per_atom_of_its_element": {"U 6d": 0.004, "U 5f": 0.63, "Se 4p": 0.42}}, "ground_state": {"method": "r²SCAN+rVV10", "program": "our DFT code", "energy_above_hull_meV_per_atom": 46, "magnetic_order": "antiferromagnetic"}, "notes_on_the_results": {"notes": ["Part of U 6d lies far down, among the s bands, which pull its lower mark down to −12.1 eV, and can pull its centre too, which comes out at −4.02 eV, so neither is given as a value.", "Within 1.5 eV of the Fermi level the density of states, per eV and atom and averaged over about 0.1 eV, is highest (1.58) at the upper end of that range. Unaveraged, it is under 0.002, as in a gap or a very light band, from about +0.23 to +0.83 eV.", "The remaining notes are on the crystal's structure and ground state.", "Against the structure on which the magnetic orders were first compared, the lowest one's relaxation shifts atoms by up to 0.04 Å.", "Spin–orbit coupling takes the ground state's density of states at the Fermi level from 0.36 to 0.69 per eV per atom. So large a change may come from a sharp peak, and is then unreliable."]}, "run_times": {"this_property": ["Our DFT code, r²SCAN+rVV10 single point with density of states (34 atoms, 5×5×5 k-mesh, 9×9×9 k-mesh for the density of states, spin-polarised): 10 min on 16 vCPUs (Intel Xeon)."]}}